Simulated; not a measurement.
{"formula": "CaPd4In6", "space_group": "P-6m2", "property": "relaxed structure and formation energy", "method": {"name": "r²SCAN", "program": "dft", "known_error": "On alloys and other crystals with few anions or none in our tests, it missed measured formation enthalpies by 0.05 eV per atom and volumes by 1.5% on average. Its competing phases and elements may have used any of our builds. Put on one zero, their energies agreed within 0.13 meV per atom in nine of ten, but about one magnetic run in fifty ended in another state."}, "notes": ["A learned potential took the relaxation's first steps, and DFT finished it. No distortion of lower symmetry was looked for, except any that an order of spins or orbitals brings, so the crystal may be unstable against one.", "The hull is built from a list of measured and predicted phases of these elements, in the same method. Most of those were relaxed by a learned potential and then loosely by DFT, which in a few left the potential's cell as it was.", "In our tests the cohesive energies of 22 transition metals missed by 0.4 eV per atom on average, and a compound carries its elements' errors in proportion.", "The states at the Fermi level are averaged over about 0.1 eV.", "A label such as Pd1 counts that element's sites, in the structure's order.", "The formation energy is relative to fcc Ca, fcc Pd (ferromagnetic in r²SCAN, unlike the real metal; the moments lower that metal by about 10 meV per Pd atom) and tetragonal In.", "Our list of phases has no other structure of this formula, so none was compared."], "structure": {"cell": {"a": 7.822, "c": 4.324}, "sites": [["Ca", "1a", 0, 0, 0], ["Pd", "1c", "1/3", "2/3", 0], ["Pd", "3k", 0.7931, 0.2069, 0.5], ["In", "3j", 0.534, 0.466, 0], ["In", "3k", 0.1942, 0.8058, 0.5]], "relaxed_in": "r²SCAN", "before_relaxation": {"source": "a guess, made by putting other elements into a known structure and scaling its cell", "space_group": "P-6m2", "cell": {"a": 7.8, "c": 4.405}, "sites": [["Ca", "1a", 0, 0, 0], ["Pd", "1c", "1/3", "2/3", 0], ["Pd", "3k", 0.7904, 0.2096, 0.5], ["In", "3j", 0.5348, 0.4652, 0], ["In", "3k", 0.1983, 0.8017, 0.5]]}}, "values": {"formation_energy_eV_per_atom": -0.569, "energy_above_hull_meV_per_atom": 49, "cohesive_energy_eV_per_atom": 3.56, "band_gap_eV": 0.0, "states_at_fermi_level_per_eV_per_atom": 0.34, "unenhanced_sommerfeld_coefficient_mJ_per_K2_per_mol_of_atoms": 0.8, "density_g_per_cm3": 8.37, "volume_Å3_per_atom": 20.83, "magnetic_order": "none", "dimensions_of_bonding": 3, "is_polar": false, "nearest_neighbours_Å": {"Pd–In": 2.72, "Ca–In": 3.41}, "neighbours": {"Ca": "12 In (6 at 3.41 and 6 at 3.94 Å) and 6 Pd at 3.54 Å", "Pd1": "9 In (3 at 2.72 and 6 at 2.87 Å) [tricapped trigonal prism]", "Pd2": "6 In (2 at 2.72 and 4 at 2.79 Å), 2 Pd at 2.97 Å and 2 Ca at 3.54 Å", "In1": "5 Pd (1 at 2.72 and 4 at 2.79 Å), 6 In (2 at 3.11 and 4 at 3.24 Å) and 2 Ca at 3.94 Å", "In2": "4 Pd (2 at 2.72 and 2 at 2.87 Å), 6 In (4 at 3.24 and 2 at 3.27 Å) and 2 Ca at 3.41 Å"}, "lowest_mixture_of_other_formulas": [{"formula": "Pd2In3", "space_group": "P-3m1", "share_of_atoms": 0.606, "formation_energy_eV_per_atom": -0.556, "structure_is_from": "the Materials Project"}, {"formula": "CaPdIn2", "space_group": "Cmcm", "share_of_atoms": 0.303, "formation_energy_eV_per_atom": -0.715, "structure_is_from": "the Materials Project"}, {"formula": "CaPd3In2", "space_group": "P6mm", "share_of_atoms": 0.091, "formation_energy_eV_per_atom": -0.715, "structure_is_from": "our own calculations"}], "energy_above_that_mixture_meV_per_atom": 49}, "notes_on_the_results": {"notes": ["No lower state came from starting with parallel spins."]}, "run_times": {"relaxation_and_ground_state": ["The learned potential PET-MAD, first guess at the structure, which DFT may not use (11 atoms): 15 s on 4 vCPUs (AMD EPYC).", "r²SCAN single point, 5 runs (11 atoms): from 18 s (200 k-points, light settings) to 50 s (588 k-points) on 4 vCPUs (Intel Xeon), summing to 2.7 min.", "r²SCAN relaxation, 2 runs (11 atoms, 5 steps): 7 s (225 k-points) and 29 s (588 k-points) on 16 vCPUs.", "r²SCAN single point with band energies (11 atoms, 225 k-points, bands at 116 k-points): 15 s on 16 vCPUs (Intel Xeon).", "Together these used 26 vCPU-minutes."]}}